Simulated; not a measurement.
{"formula": "YScCr2B8", "space_group": "Pmc2_1", "property": "electric field gradients and quadrupole couplings", "method": {"name": "r²SCAN", "program": "dft", "known_error": "In our tests on 74 crystals, none a known magnet or with a U, 83 quadrupole couplings lay typically 10% from the measured ones, but small ones can be far off, and in four salts with nearly degenerate d orbitals Fe's Mössbauer splittings were mostly 1.6 to 3 times too large."}, "notes": ["The gradients are for atoms at rest. Vzz is the tensor's principal value of largest size. A coupling is the size of eQVzz/h, for the isotope's tabulated quadrupole moment Q (Stone, IAEA, INDC(NDS)-0833, 2021). A site's number counts its element's sites in the structure's order.", "The gradients are those of the magnetic state, whose order, uneven filling of the orbitals or slight distortion can give a site a gradient or an asymmetry that the structure's symmetry forbids. Where it makes a site's atoms differ, the largest is given. An NQR line leaves out the hyperfine field of that order, which would split it.", "The remaining notes are on the crystal's structure and ground state.", "r²SCAN puts the magnetic metals Cr, Fe and Co too low in energy beside many of their compounds, so one that has been made can seem unstable, most of all where that element is among its competing phases.", "r²SCAN can give a metal moments that are too large, or that the real one lacks, and can choose the wrong order."], "caution": "Some of these results are doubtful; see the notes after them.", "values": {"sites": {"Y": {"Vzz_1e21_V_per_m2": -3.22, "asymmetry": 0.52}, "Sc": {"Vzz_1e21_V_per_m2": -1.54, "asymmetry": 0.42, "isotope": "45Sc", "quadrupole_coupling_size_MHz": 8.2, "highest_NQR_line_MHz": 1.73}, "Cr1": {"Vzz_1e21_V_per_m2": -2.15, "asymmetry": 0.83, "isotope": "53Cr", "quadrupole_coupling_size_MHz": 7.81, "highest_NQR_line_MHz": 4.33}, "Cr2": {"Vzz_1e21_V_per_m2": 1.95, "asymmetry": 0.8, "isotope": "53Cr", "quadrupole_coupling_size_MHz": 7.07, "highest_NQR_line_MHz": 3.89}, "B1": {"Vzz_1e21_V_per_m2": 0.49, "asymmetry": 0.87, "Vzz_axis": "along a", "isotope": "11B", "quadrupole_coupling_size_MHz": 0.481, "highest_NQR_line_MHz": 0.269}, "B2": {"Vzz_1e21_V_per_m2": -0.33, "asymmetry": 0.78, "Vzz_axis": "towards a neighbouring B", "isotope": "11B", "quadrupole_coupling_size_MHz": 0.328, "highest_NQR_line_MHz": 0.18}, "B3": {"Vzz_1e21_V_per_m2": 0.43, "asymmetry": 0.65, "Vzz_axis": "along a", "isotope": "11B", "quadrupole_coupling_size_MHz": 0.424, "highest_NQR_line_MHz": 0.226}, "B4": {"Vzz_1e21_V_per_m2": -0.77, "asymmetry": 0.55, "Vzz_axis": "at 37° to its shortest bond (to B)", "isotope": "11B", "quadrupole_coupling_size_MHz": 0.76, "highest_NQR_line_MHz": 0.399}, "B5": {"Vzz_1e21_V_per_m2": -0.68, "asymmetry": 0.94, "Vzz_axis": "towards a neighbouring B", "isotope": "11B", "quadrupole_coupling_size_MHz": 0.664, "highest_NQR_line_MHz": 0.378}, "B6": {"Vzz_1e21_V_per_m2": 0.54, "asymmetry": 0.91, "Vzz_axis": "along a", "isotope": "11B", "quadrupole_coupling_size_MHz": 0.533, "highest_NQR_line_MHz": 0.301}, "B7": {"Vzz_1e21_V_per_m2": -0.8, "asymmetry": 0.12, "Vzz_axis": "towards a neighbouring B", "isotope": "11B", "quadrupole_coupling_size_MHz": 0.782, "highest_NQR_line_MHz": 0.392}, "B8": {"Vzz_1e21_V_per_m2": -0.88, "asymmetry": 0.52, "Vzz_axis": "at 42° to its shortest bond (to B)", "isotope": "11B", "quadrupole_coupling_size_MHz": 0.859, "highest_NQR_line_MHz": 0.449}}}, "structure": {"cell": {"a": 3.388, "b": 11.346, "c": 5.879}, "sites": [["Y", "2a", 0, 0.1001, 0], ["Sc", "2a", 0, 0.4019, 0.2496], ["Cr", "2a", 0, 0.1708, 0.4971], ["Cr", "2a", 0, 0.3369, 0.7522], ["B", "2b", 0.5, 0.0602, 0.649], ["B", "2b", 0.5, 0.0669, 0.342], ["B", "2b", 0.5, 0.2064, 0.7371], ["B", "2b", 0.5, 0.2223, 0.2607], ["B", "2b", 0.5, 0.2858, 0.9897], ["B", "2b", 0.5, 0.3015, 0.5089], ["B", "2b", 0.5, 0.4372, 0.9125], ["B", "2b", 0.5, 0.4455, 0.603]], "relaxed_in": "r²SCAN", "starting_structure": "a calculated one from the Open Quantum Materials Database"}, "ground_state": {"method": "r²SCAN", "program": "dft", "energy_above_hull_meV_per_atom": 8, "magnetic_order": "antiferromagnetic"}, "notes_on_the_results": {"notes": ["By Löwdin's projections, B4's p orbital along the axis of Vzz holds 0.90 electrons, and the two across it 0.86 each on average; B7's p orbital along the axis of Vzz holds 0.90 electrons, and the two across it 0.87 each on average; B8's p orbital along the axis of Vzz holds 0.91 electrons, and the two across it 0.87 each on average. These counts move charge from anions to cations, so they compare only between sites with like neighbours, and to about 0.03 electron. In our tests an imbalance of under 0.2 electron followed the gradient poorly.", "At Y, Sc, Cr1 and Cr2, a coarser mesh of k-points may change the gradient by up to a quarter, or by 0.04 × 10²¹ V/m² where it is small.", "Where the asymmetry is near 1, Vzz's sign and axis say little."]}, "run_times": {"this_property": ["r²SCAN single point with electric field gradients, 2 runs (24 atoms, spin-polarised): 85 s (360 k-points) and 4.2 min (832 k-points) on 16 vCPUs (AMD EPYC).", "r²SCAN single point (24 atoms, 360 k-points, spin-polarised): 2.0 min on 16 vCPUs (AMD EPYC).", "Together these used 2.0 vCPU-hours."]}}